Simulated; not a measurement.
{"step": "BH2Cl* → BHCl* + H*", "face": "Ru(0001)", "about": "Part of a network of reactions for the thermal atomic layer deposition of Ru on itself. The slab was cut from the crystal at rev-vdW-DF2's lattice (a = 2.711, c = 4.276 Å), and is 6.4 Å thick, with its lowest 50% of atoms held. In rev-vdW-DF2's tests of this slab with Cl, CO and an adatom, a finer k-mesh than the energies' moved an energy of adsorption by up to 0.01 eV (0.5%), a wider cell (where the site was the same) by 0.01 eV (0.6%), and more held layers by 0.07 eV (3.3%), where the percentages are of those energies' mean size.", "method": "Plane-wave PAW DFT in our DFT code. rev-vdW-DF2 made the structures and vibrations, from starts that learned potentials proposed, and r²SCAN+rVV10, optB88-vdW and RPBE are single points on those structures. optB88-vdW is close kin to rev-vdW-DF2, so their agreement shows little, and RPBE has no dispersion, so it binds large fragments too weakly. A star marks what is adsorbed. Each fragment is alone in its cell on a clean face, where a film that grows is crowded and rough. Energies are electronic, with no zero-point energy unless they say so. The slab is Ru64, with its lowest 32 atoms held, in a cell of 1.02 nm² by 22.5 Å, with a dipole correction. Its k-mesh is 2×2 shifted for structures and 3×3 shifted for energies, which are extrapolated from a Gaussian smearing of 0.2 eV. Each energy had a search for lower electronic states. rev-vdW-DF2's also tested for a magnet, and the other methods have spin only where it found one. Wavenumbers are with the slab held still, so by the reduced mass the stretch of a bond to one of its atoms is too low, by up to about half where that atom is much the lighter. Reactants and products are each at their lowest found, and apart, from runs that aren't among those timed here. Free molecules and solids were relaxed in rev-vdW-DF2 too, in cells and meshes of their own, and each method has one cutoff for them and the slab. Atoms count as bonded within 1.22 times the sum of their covalent radii plus 0.1 Å, and hollows of different stacking aren't told apart.", "search": "The learned potential PET-MAD began 18 scans and 40 guesses with the bonds half made, and refined the lowest, which it also tried at 24 other places. Another learned potential climbed from 32 copies of the lowest tops. DFT tried 2 of the lowest paths, and a lower one may exist. Moves between sites and conformers are taken to be faster than the step. One calculator jumped between all these structures, which is the likely cause of any warning on its trajectory's energy.", "known_errors": ["Against 15 barriers of small molecules on Ru, Rh, Ir and NiAl, derived from measurements (three are those of functionals that match molecular beams, one of them RPBE), the mean absolute error was 0.41 eV (46% of the mean size) in rev-vdW-DF2, 0.50 (55%) in r²SCAN+rVV10, 0.35 (39%) in optB88-vdW and 0.16 (18%) in RPBE. On average rev-vdW-DF2 put the 7 from the gas 0.56 eV (77%) too low, the 5 splittings on the surface 0.29 eV (31%) too low and the 3 recombinations 0.28 eV (22%) too high. In rev-vdW-DF2, 29 differences between them of over 0.2 eV (0.87 on average) were 58% off, and 86% had the right sign. So rev-vdW-DF2 missed our pass mark (0.2 eV and 25%, with differences under 50% off and 85% right in sign). RPBE met it. Trends between faces are barely tested. No measured case had a halogen, a precursor or a large ligand, or was on Mo or a silicide.", "A random 162 steps were searched again on PET-MAD alone, about three times as hard and from another seed. In rev-vdW-DF2 its top was over 0.1 eV lower (about 14% of a typical barrier) in 24, and that much higher in 11. Only 10 of the lower ones were converged saddles that lead to the products, and those were at most 0.5 eV lower.", "As a test of the program alone, VASP made r²SCAN+rVV10 single points on the same structures for 1099 steps of smaller fragments without spin. Its barriers differed from our DFT code's by a mean 0.004 eV (0.6% of their mean size), and by at most 0.03."], "outcome": "The top is a saddle that was converged on DFT's forces, with a negative curvature along its mode. DFT relaxations from its two sides gave the structures before and after it. Those could stop at 0.05 eV/Å, so either may be a shelf and no true minimum.", "top_above_the_reactants_eV": {"rev-vdW-DF2": 0.19, "r²SCAN+rVV10": 0.17, "optB88-vdW": 0.2, "RPBE": 0.19, "range": "0.03 eV, 16% of their mean size (0.03 eV without RPBE)"}, "top_above_the_free_molecule_eV": {"rev-vdW-DF2": -2.45, "r²SCAN+rVV10": -2.84, "optB88-vdW": -2.23, "RPBE": -1.59, "range": "1.25 eV, 55% of their mean size (0.61 eV without RPBE)", "signs": "agree"}, "reaction_energy_eV": {"rev-vdW-DF2": 0.01, "r²SCAN+rVV10": 0.0, "optB88-vdW": 0.04, "RPBE": 0.02, "range": "0.04 eV, of values near zero (0.04 eV without RPBE)", "signs": "too near zero to tell"}, "rates": {"about": "By transition-state theory, at kT/h over the highest in free energy of the top and the two sides, with no tunnelling, diffusion or count of equivalent paths. Where two fragments meet, a constant is per site, and is to be multiplied by both coverages. The adsorbate's atoms vibrate harmonically on a rigid slab, with imaginary modes and those under 50 cm⁻¹ raised to that, which understates the entropy of what is loosely bound.", "°C": [200, 300, 400], "forward": {"rev-vdW-DF2_zero_point_change_to_the_top_eV": -0.09, "rev-vdW-DF2_prefactor_over_the_top_at_300_°C_per_s": "1.9e+13", "log10_rate_constant_per_s": {"rev-vdW-DF2": [12.1, 12.4, 12.6], "r²SCAN+rVV10": [12.3, 12.6, 12.7], "optB88-vdW": [12.0, 12.3, 12.5], "RPBE": [12.1, 12.4, 12.6], "range": [0.3, 0.3, 0.2], "range_without_RPBE": [0.3, 0.3, 0.2]}}, "backward": {"rev-vdW-DF2_zero_point_change_to_the_top_eV": -0.02, "rev-vdW-DF2_prefactor_over_the_top_at_300_°C_per_s": "1.2e+13", "log10_rate_constant_per_s": {"rev-vdW-DF2": [11.3, 11.7, 11.9], "r²SCAN+rVV10": [11.4, 11.7, 12.0], "optB88-vdW": [11.5, 11.8, 12.1], "RPBE": [11.5, 11.8, 12.0], "range": [0.2, 0.1, 0.2], "range_without_RPBE": [0.2, 0.1, 0.2]}}, "from_the_gas": {"about": "Of an ideal gas that is trapped at every collision, and then either leaves or takes this step, on 15 sites a nm².", "collisions_per_site_and_s_at_10_Pa": [12000.0, 11000.0, 9700.0], "log10_chance_per_collision": {"rev-vdW-DF2": [0.0, 0.0, 0.0], "r²SCAN+rVV10": [0.0, 0.0, 0.0], "optB88-vdW": [0.0, 0.0, 0.0], "RPBE": [0.0, 0.0, 0.0], "range": [0.0, 0.0, 0.0], "range_without_RPBE": [0.0, 0.0, 0.0]}}}, "in_rev-vdW-DF2": {"apart": {"BH2Cl*": "B to 3 Ru; H to 1 Ru (×2); Cl to 1 Ru", "BHCl*": "B to 3 Ru; H to 1 Ru; Cl to 1 Ru", "H*": "H to 3 Ru"}, "along_the_path": {"before": {"eV_against_the_top_on_the_structures_mesh": -0.21, "parting_B1–H2_Å": 1.34, "bonded": "B to 3 Ru; H to 1 Ru (×2); Cl to 1 Ru"}, "top": {"eV_against_the_top_on_the_structures_mesh": 0.0, "parting_B1–H2_Å": 2.09, "bonded": "B to 3 Ru; H to 1 Ru (×2); Cl to 1 Ru"}, "after": {"eV_against_the_top_on_the_structures_mesh": -0.18, "parting_B1–H2_Å": 3.11, "bonded": "B to 3 Ru; H to 3 Ru; H to 1 Ru; Cl to 1 Ru"}}, "at_the_top": {"bonds_to_the_slab_Å": {"B1–Ru(s)": [2.09, 2.11, 2.19], "H2–Ru(s)": [1.64], "H3–Ru(s)": [1.77], "Cl4–Ru(s)": [2.58]}, "own_bonds_Å": {"B1–H3": 1.36, "B1–Cl4": 1.83}, "bader_charge_e": -0.3, "bader_charges_e": {"B1": 0.77, "H2": -0.14, "H3": -0.35, "Cl4": -0.59}, "work_function_eV": {"clean": 5.3, "with_it": 5.11}, "d_band_centre_of_the_bonded_atoms_when_clean_eV": -1.46, "largest_move_of_a_slab_atom_Å": 0.12, "wavenumbers_cm-1": "293i 96 101 216 272 397 462 585 704 1211 1681 1860", "structure_Å": "B1 0.00 0.00 1.43; H2 0.00 2.08 1.65; H3 -1.18 -0.58 1.79; Cl4 1.28 -0.56 2.62; Ru(s) -1.34 -0.86 0.05; Ru(s) 1.49 -0.87 0.07; Ru(s) 0.06 1.60 0.09"}}, "notes": ["No barrier was sought between the gas and its adsorbed state."], "run_times": ["a search for a fragment's poses with the learned potential PET-MAD (68 atoms): 143 s on 16 vCPUs (Intel Xeon).", "a search for a step's saddles with the learned potential PET-MAD (68 atoms): 724 s on 16 vCPUs (Intel Xeon).", "rev-vdW-DF2 search for a saddle and its ends in our DFT code, with the learned potential PET-MAD choosing the steps (68 atoms): 814 s on 16 vCPUs (Intel Xeon).", "rev-vdW-DF2 relaxation of a slab in our DFT code (64 atoms): 29 s on 16 vCPUs (AMD EPYC).", "rev-vdW-DF2 single point on a slab in our DFT code, with a search for lower electronic states, 3 runs (64 to 68 atoms): 16 to 310 s each on 16 vCPUs (AMD EPYC).", "r²SCAN+rVV10 single point on a slab in our DFT code, with a search for lower electronic states, 2 runs (64 to 68 atoms): 128 to 130 s each on 16 vCPUs (AMD EPYC).", "optB88-vdW single point on a slab in our DFT code, with a search for lower electronic states, 2 runs (64 to 68 atoms): 32 to 41 s each on 16 vCPUs (AMD EPYC, Intel Xeon).", "RPBE single point on a slab in our DFT code, with a search for lower electronic states, 2 runs (64 to 68 atoms): 24 to 164 s each on 16 vCPUs (AMD EPYC, Intel Xeon).", "searches for saddles and their ends with a learned potential, and not DFT (68 atoms): 20 s on one shared H100.", "rev-vdW-DF2 force constants of an adsorbate by finite differences in our DFT code (68 atoms): 257 s on 16 vCPUs (AMD EPYC)."]}